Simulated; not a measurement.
{"formula": "Sn3(AsO4)F3", "space_group": "R3", "property": "spin–orbit splittings at the band edges", "method": {"name": "r²SCAN with spin–orbit coupling", "program": "dft", "known_error": "In our tests on 11 semiconductors with no atom heavier than tellurium, r²SCAN's split-off energies were typically 5% under the measured ones (in Carrier and Wei, arXiv:cond-mat/0403409), while its gaps are usually too narrow, and its spin splittings have had only one test against measurement (Sakano et al., arXiv:1205.3005)."}, "notes": ["The bands, and so the gap, were made self-consistent with spin–orbit coupling, with no atom moved.", "Coordinates of k are in the reciprocal axes of the conventional cell.", "The remaining notes are on the crystal's structure and ground state.", "The gap in r²SCAN is typically 20 to 30% too narrow, by our tests."], "structure": {"cell": {"a": 12.159, "c": 4.744}, "sites": [["Sn", "9b", 0.0938, 0.5454, 0], ["As", "3a", 0, 0, 0.8371], ["O", "3a", 0, 0, 0.4778], ["O", "9b", 0.0544, 0.1515, 0.9385], ["F", "9b", 0.1295, 0.3977, 0.0729]], "relaxed_in": "r²SCAN", "starting_structure": "a calculated one from the Alexandria database"}, "values": {"r²SCAN_gap_without_the_coupling_eV": 4.04, "r²SCAN_gap_with_the_coupling_eV": 3.98, "valence_top_at": "near k = (0.04, 0.61, 0.47)", "conduction_bottom_at": "near k = (0.38, 0.51, 0.39)", "valence_spin_splitting_meV": 9, "conduction_spin_splitting_meV": 61}, "ground_state": {"method": "r²SCAN", "program": "dft", "energy_above_hull_meV_per_atom": 163, "magnetic_order": "none"}, "notes_on_the_results": {"notes": ["Without the coupling, neither edge is a threefold level that lies clear of the other bands, so no split-off energy is given.", "Spins at the valence edge: the band's two branches lie 8.9 meV apart. The edge is a valley away from the k-points at which time reversal makes them meet, so it has no linear coefficient.", "Spins at the conduction edge: the band's two branches lie 61 meV apart. The edge is a valley away from the k-points at which time reversal makes them meet, so it has no linear coefficient. Of such points the band comes nearest to the edge at the zone-boundary point k = (0.5, 0.5, 0), 156 meV higher, near which its branches part by 2αk, with α of 0.32 eV Å along [2 −2 −3], 0.12 roughly along [0 0 1], and 0.06 at right angles to both."]}, "run_times": {"this_property": ["r²SCAN+SOC single point with band energies (11 atoms, 54 k-points, with a search for the band edges over many further k-points): 22 s on 16 vCPUs (AMD EPYC)."]}}